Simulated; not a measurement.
{"formula": "K2LiInAs2", "space_group": "Cmce", "property": "refractive index and optical absorption", "method": {"name": "r²SCAN+rVV10 by independent particles, moved to HSE06's gap, without excitons, local fields, phonons or spin–orbit coupling", "program": "dft", "known_error": "In our tests on 54 crystals with direct gaps over 1.2 eV, it missed the refractive index measured below the gap by 3% on average, while Abbe numbers were about a quarter too high, and absorption near the edge was often only half the measured."}, "notes": ["The onsets share the error of HSE06's gap. In our tests on 150 semiconductors to which it gave 1 to 4 eV, HSE06 missed the measured gap by 0.3 eV on average, and was up to about 1 eV too narrow in ionic ones.", "The remaining notes are on the crystal's structure and ground state.", "The gap in r²SCAN+rVV10 is typically 20 to 30% too narrow, by our tests."], "caution": "Some of these results are doubtful; see the notes after them.", "structure": {"cell": {"a": 12.818, "b": 15.461, "c": 6.367}, "sites": [["K", "8e", 0.25, 0.1766, 0.25], ["K", "8f", 0, 0.1741, 0.7263], ["Li", "8d", 0.3805, 0, 0], ["In", "8d", 0.1319, 0, 0], ["As", "8e", 0.25, 0.3987, 0.25], ["As", "8f", 0, 0.0984, 0.2312]], "relaxed_in": "r²SCAN+rVV10", "starting_structure": "a measured one from the Crystallography Open Database"}, "values": {"refractive_index_at_long_wavelengths": 2.73, "electronic_permittivity": 7.48, "refractive_index_at_589_nm": 3.22, "refractive_index_at_589_nm_by_polarisation": {"along a": 3.31, "along b": 3.15, "along c": 3.19}, "birefringence_at_long_wavelengths": 0.161, "birefringence_at_589_nm": 0.164, "abbe_number": null, "onset_of_direct_absorption_at_1_per_μm_eV": 1.53, "onset_above_band_gap_eV": 0.12, "onset_of_direct_absorption_at_10_per_μm_eV": 2.39, "direct_absorption_at_589_nm_per_μm": 5.7, "efficiency_of_an_ideal_solar_cell_0.5_μm_thick_by_direct_absorption_percent": 28.4}, "ground_state": {"method": "r²SCAN+rVV10", "program": "dft", "energy_above_hull_meV_per_atom": 0, "magnetic_order": "none"}, "notes_on_the_results": {"notes": ["Every transition is moved up by 0.25 eV, which makes the least direct gap 1.45 eV, as in HSE06. The band gap in HSE06 is 1.42 eV, and without phonons nothing is absorbed between the two.", "The transition across r²SCAN+rVV10's least direct gap, at Γ, is allowed: its Kane energy 2|p|²/m is 2.35 eV, as a mean over polarisations (0.00 along a, 0.00 along b and 7.1 along c). Another strong transition lies only 0.07 eV higher, and isn't counted.", "Some polarisation reaches 1 per μm at 1.47 eV, and at 1.93 eV all of them do, a spread of 0.45 eV. By axis, it is first reached at 1.53 eV along a, 1.93 eV along b and 1.47 eV along c.", "Up to 8 eV, the mean ε₂, smoothed, has a peak of 11 at 4.3 eV.", "Light of 589 nm lies above the direct gap, so the index there is the real part of a complex one, which we haven't tested and which can change fast with the wavelength. The mean index rises by 0.2333 from 656 to 486 nm, for an Abbe number of 9.5, which doesn't count, since the crystal absorbs at or near those wavelengths.", "Sunlight (AM1.5G) offers 32.2 mA/cm² above the band gap of 1.42 eV, of which a film 500 nm thick on a mirror, with no reflection at its front, absorbs 27.7. With only the radiative loss of a perfect absorber with that gap, a film's efficiency would be 28.4%.", "Spin–orbit coupling, which is left out, narrows the band gap by 0.06 eV, and may move the onsets by as much."]}, "run_times": {"this_property": ["HSE06 single point with band energies (24 atoms, 45 k-points, bands at 2 k-points): 58 s on 32 vCPUs (AMD EPYC).", "r²SCAN+rVV10 single point with independent-particle optics (24 atoms, 32 k-points, 114 empty bands): 22 min on 4 vCPUs (AMD EPYC).", "r²SCAN+rVV10 single point with independent-particle optics (24 atoms, 32 k-points, 1 k-point for the optics, 37 empty bands): 27 s on 16 vCPUs (AMD EPYC).", "Together these used 2.1 vCPU-hours."]}}